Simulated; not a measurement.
{"formula": "Li2TlBr3", "space_group": "P-4m2", "property": "orbital make-up of the electronic states", "method": {"name": "r²SCAN+rVV10, with Löwdin's projections of the states", "program": "our DFT code", "known_error": "In our tests on 61 crystals, our DFT code and VASP agreed within 0.05 eV on a centre and 1 point on a share nine times in ten, but another choice of orbitals often changes a share by 10 to 60% of itself, and typically moves a centre by 0.1 eV, or by 0.3 for an early metal's d and 0.7 for a metal's p."}, "notes": ["Our DFT code projects the states on free atoms' orbitals, made orthogonal by Löwdin's method, and our own script averages over energy, so counts and shares are approximate.", "A shell's centre is the mean energy of the middle 80% of its filled states, over all its element's atoms, and its marks are the means around their 10% and 90% points. Its count includes its share of the bonds, so a formally empty shell has one too.", "Energies are from the valence-band top, and states are counted down to −17 eV. A shell may have gaps between its marks, so its centre is a mean and needn't be a level. Weight in a distant band can pull a mark far out, and the centre too.", "The shares of the highest filled and the lowest empty state are means over any states that are degenerate with them. Those within 0.3 eV can differ, since a flatter band nearby can outweigh that state.", "The rest of the states lies in shells that aren't named, such as most elements' outer s, or in no orbital, as between the atoms. Most metals' empty p shells aren't projected on, so their neighbours' counts and shares take in part of that weight.", "These states are calculated without spin–orbit coupling, which would split Br 4p and Tl 6p.", "The remaining notes are on the crystal's structure and ground state.", "Without spin–orbit coupling, the gap in r²SCAN+rVV10 of a halide of Tl or Pb is typically about 10% too narrow.", "With spin–orbit coupling a gap in r²SCAN+rVV10 is usually too narrow, so it needn't be nearer the real one than the gap without."], "structure": {"cell": {"a": 4.006, "c": 9.94}, "sites": [["Li", "2g", 0, 0.5, 0.3503], ["Tl", "1a", 0, 0, 0], ["Br", "1d", 0, 0, 0.5], ["Br", "2f", 0.5, 0.5, 0.1949]], "relaxed_in": "r²SCAN+rVV10", "starting_structure": "a calculated one, made by putting other elements into a structure from the Materials Project or the Crystallography Open Database and relaxing it with the learned potential PET-OMat"}, "values": {"filled_shells": {"Tl 6s": {"electrons_per_atom": 1.9, "centre_eV": -3.34, "lower_mark_eV": -4.6, "upper_mark_eV": -0.3}, "Tl 6p": {"electrons_per_atom": 0.8, "centre_eV": null, "lower_mark_eV": null, "upper_mark_eV": -1.2}, "Br 4p": {"electrons_per_atom": 5.6, "centre_eV": -1.41, "lower_mark_eV": -2.5, "upper_mark_eV": -0.5}}, "shares_within_0.3_eV_of_the_valence_band_top_percent": {"Br 4p": 78, "Tl 6s": 20, "the rest": 1}, "shares_within_0.3_eV_of_the_conduction_band_bottom_percent": {"Tl 6p": 73, "Br 4p": 6, "the rest": 22}, "shares_of_the_highest_filled_state_percent": {"Br 4p": 81, "Tl 6s": 18, "the rest": 1}, "shares_of_the_lowest_empty_state_percent": {"Tl 6p": 73, "the rest": 26}}, "ground_state": {"method": "r²SCAN+rVV10", "program": "our DFT code", "energy_above_hull_meV_per_atom": 24, "magnetic_order": "none"}, "notes_on_the_results": {"notes": ["Part of Tl 6p lies far down, among the s bands, which pull its lower mark down to −13.6 eV, and can pull its centre too, which comes out at −3.84 eV, so neither is given as a value."]}, "run_times": {"this_property": ["Our DFT code, r²SCAN+rVV10 single point with density of states (6 atoms, 108 k-points, 1,176-point k-mesh for the density of states): 5 s on 16 vCPUs (AMD EPYC)."]}}